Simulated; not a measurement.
{"formula": "NaMg2MnBr8", "space_group": "P2/m", "property": "relaxed structure and formation energy", "method": {"name": "r²SCAN+U+rVV10 (U = 1.7 eV on Mn)", "program": "dft", "known_error": "On oxides and halides with a U in our tests, it missed measured formation enthalpies by 0.03 eV per atom and volumes by 2% on average. Its competing phases and elements may have used any of our builds. Put on one zero, their energies agreed within 0.13 meV per atom in nine of ten, but about one magnetic run in fifty ended in another state."}, "notes": ["A learned potential took the relaxation's first steps, and DFT finished it. No distortion of lower symmetry was looked for, except any that an order of spins or orbitals brings, so the crystal may be unstable against one.", "The hull is built from a list of measured and predicted phases of these elements, in the same method. Most of those were relaxed by a learned potential and then loosely by DFT, which in a few left the potential's cell as it was.", "The energies of the metals with a U, and of O₂, F₂ and Cl₂, each have a shift that is fitted to measured formation enthalpies.", "A label such as Br1 counts that element's sites, in the structure's order.", "The formation energy is relative to bcc Na, hcp Mg, Mn's fitted energy and solid Br₂.", "Our list of phases has no other structure of this formula, so none was compared.", "Its gap is called direct or indirect in the zone of the magnetic cell, which is twice as large as the crystal's primitive cell and folds its bands.", "In our tests on five chlorides and bromides, the gap in r²SCAN with a U was up to 1.5 eV too narrow.", "r²SCAN+U+rVV10 can choose the wrong magnetic order, or give one to a crystal that really has none."], "caution": "Some of these results are doubtful; see the notes after them.", "structure": {"cell": {"a": 6.159, "b": 7.766, "c": 6.694, "beta": 91.82}, "sites": [["Na", "1a", 0, 0, 0], ["Mg", "2l", 0.5, 0.2556, 0.5], ["Mn", "1b", 0, 0.5, 0], ["Br", "2m", 0.2822, 0, 0.6569], ["Br", "2n", 0.2575, 0.5, 0.6523], ["Br", "4o", 0.2427, 0.2744, 0.1516]], "relaxed_in": "r²SCAN+U+rVV10 (U = 1.7 eV on Mn)", "before_relaxation": {"source": "a calculated one from the Alexandria database", "space_group": "P2/m", "cell": {"a": 6.373, "b": 7.859, "c": 6.867, "beta": 91.7}, "sites": [["Na", "1a", 0, 0, 0], ["Mg", "2l", 0.5, 0.2555, 0.5], ["Mn", "1b", 0, 0.5, 0], ["Br", "2m", 0.2941, 0, 0.6587], ["Br", "2n", 0.2703, 0.5, 0.6531], ["Br", "4o", 0.2266, 0.2814, 0.1513]]}}, "values": {"formation_energy_eV_per_atom": -1.385, "energy_above_hull_meV_per_atom": 85, "band_gap_eV": 0.42, "gap_is_direct": false, "least_direct_gap_eV": 0.5, "density_g_per_cm3": 3.97, "volume_Å3_per_atom": 26.67, "magnetic_order": "antiferromagnetic", "kind_of_order_is_decided_in_this_method": true, "net_moment_μB_per_formula_unit": 0.0, "dimensions_of_bonding": 3, "is_polar": false, "nearest_neighbours_Å": {"Mn–Br": 2.5, "Mg–Br": 2.63, "Na–Br": 2.78}, "neighbours": {"Na": "6 Br (4 at 2.78 and 2 at 2.92 Å) [NaBr₆ octahedron, angles 80 to 100°]", "Mg": "6 Br (2 at 2.63, 2 at 2.64 and 2 at 2.78 Å) [MgBr₆ octahedron, angles 82 to 95°]", "Mn": "6 Br (4 at 2.50 and 2 at 2.86 Å) [MnBr₆ octahedron, uneven bonds]", "Br1": "2 Mg at 2.63 Å (98° apart) and 1 Na at 2.92 Å", "Br2": "2 Mg at 2.64 Å and 1 Mn at 2.86 Å", "Br3": "1 Mn at 2.50 Å, 1 Na at 2.78 Å and 1 Mg at 2.78 Å"}, "shortest_distances_of_other_pairs_Å": {"Mg–Mg": 3.8, "Na–Mn": 3.88}, "lowest_mixture_of_other_formulas": [{"formula": "MgBr2", "space_group": "P-3m1", "share_of_atoms": 0.5, "formation_energy_eV_per_atom": -1.71, "structure_is_from": "the Materials Project"}, {"formula": "MnBr2", "space_group": "P-3m1", "share_of_atoms": 0.25, "formation_energy_eV_per_atom": -1.259, "structure_is_from": "the Materials Project"}, {"formula": "NaBr", "space_group": "Fm-3m", "share_of_atoms": 0.167, "formation_energy_eV_per_atom": -1.8, "structure_is_from": "the Materials Project"}, {"formula": "Br2", "share_of_atoms": 0.083}], "energy_above_that_mixture_meV_per_atom": 85}, "notes_on_the_results": {"notes": ["Through its 6 Br, Na shares edges with 2 Mn, and corners with 8 Mg. Through its 6 Br, Mg shares edges with 2 Mg, and corners with 4 Na and 4 Mn. Through its 6 Br, Mn shares edges with 2 Na, and corners with 8 Mg.", "Occupations of the d shells' natural orbitals, out of 1 for each spin, with U = 1.7 eV on Mn: Mn, majority 1.00 × 3, 0.99, 0.75 and minority 0.21, 0.11, 0.05, 0.04 × 2.", "The electrons with a U may settle in several states, and this is the lowest that a search found in this cell."]}, "run_times": {"relaxation_and_ground_state": ["The learned potential PET-OMat, first guess at the structure, which DFT may not use (12 atoms): 8 s on 4 vCPUs (Intel Xeon).", "r²SCAN+U+rVV10 single point, 5 runs (12 atoms, spin-polarised): from 20 s (36 k-points, light settings) to 28 s (36 k-points) on 4 vCPUs (Intel Xeon), summing to 1.9 min.", "r²SCAN+U+rVV10 single point, 14 runs (spin-polarised): from 6 s (12 atoms, 54 k-points, light settings) to 43 s (24 atoms, 64 k-points) on 16 vCPUs (Intel Xeon), summing to 3.3 min.", "r²SCAN+U+rVV10 search for the lowest filling of the orbitals, 2 runs (spin-polarised, light settings): 35 s (24 atoms, 4 k-points) and 41 s (12 atoms, 8 k-points) on 4 vCPUs (Intel Xeon).", "r²SCAN+U+rVV10 relaxation (12 atoms, 60 k-points, spin-polarised, 6 steps): 24 s on 16 vCPUs (Intel Xeon).", "r²SCAN+U+rVV10 single point with band energies, 2 runs (24 atoms, 64 k-points, spin-polarised): 50 s (bands at 39 k-points) and 71 s (bands at 93 k-points) on 16 vCPUs (Intel Xeon).", "Together these used 1.8 vCPU-hours."]}}